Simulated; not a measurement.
{"formula": "Cs2ZnSn3Se8", "space_group": "P2_12_12_1", "property": "relaxed structure and ground state", "method": {"name": "PBE", "program": "dft", "in_general": "The crystal is relaxed with density functional theory in a plane-wave PAW code, using PBE, a GGA functional, with spin. DFT starts from a learned potential's guess (PET-MAD or PET-OMat) where that lies near the starting structure, and from the starting structure too where the guess goes far. A few collinear magnetic orders are tried wherever a moment survives, and the relaxation keeps the starting symmetry unless such an order lowers it. All this is at 0 K, for perfectly ordered crystals, without zero-point energy, spin–orbit coupling, a Hubbard U or long-range dispersion forces."}, "values": {"volume_Å3_per_atom": 36.76, "density_g_per_cm3": 4.26, "formation_energy_eV_per_atom": -0.687, "band_gap_eV": 1.27, "least_direct_gap_eV": 1.27, "magnetic_order": "none"}, "structure": {"cell": {"a": 7.944, "b": 13.715, "c": 18.891}, "sites": [["Cs", "4a", 0.1945, 0.1982, 0.1654], ["Cs", "4a", 0.2663, 0.1357, 0.5546], ["Zn", "4a", 0.0139, 1.007, 0.3469], ["Sn", "4a", 0.0053, 0.4829, 0.6444], ["Sn", "4a", 0.2113, 0.4408, 0.9844], ["Sn", "4a", 0.2513, 0.4566, 0.3168], ["Se", "4a", 0.0072, 0.098, 0.9664], ["Se", "4a", 0.0043, 0.111, 0.7532], ["Se", "4a", 0.0355, 0.9168, 0.2311], ["Se", "4a", 0.0372, 0.8854, 0.4444], ["Se", "4a", 0.2307, 0.6198, 0.1516], ["Se", "4a", 0.2057, 0.3644, 0.858], ["Se", "4a", 0.2163, 0.6221, 0.9427], ["Se", "4a", 0.2499, 0.1277, 0.3554]], "relaxed_in": "PBE", "starting_structure": "a measured one from the Crystallography Open Database", "before_relaxation": {"space_group": "P2_12_12_1", "cell": {"a": 7.815, "b": 12.653, "c": 18.375}, "sites": [["Cs", "4a", 0.2308, 0.1818, 0.1561], ["Cs", "4a", 0.2489, 0.1285, 0.5534], ["Zn", "4a", 0.015, 0.9987, 0.3469], ["Sn", "4a", 0.0018, 0.4866, 0.6508], ["Sn", "4a", 0.2285, 0.4298, 0.9851], ["Sn", "4a", 0.2385, 0.4483, 0.3186], ["Se", "4a", 0.0099, 0.1189, 0.9552], ["Se", "4a", 0.0125, 0.1146, 0.7405], ["Se", "4a", 0.0327, 0.8893, 0.2356], ["Se", "4a", 0.0377, 0.8777, 0.4527], ["Se", "4a", 0.2321, 0.62, 0.1561], ["Se", "4a", 0.2399, 0.357, 0.8555], ["Se", "4a", 0.2422, 0.6245, 0.9492], ["Se", "4a", 0.2482, 0.1313, 0.3517]]}}, "measured": ["Measured at an unlisted temperature: a = 7.815 Å, b = 12.653 Å and c = 18.375 Å (Morris et al., Chemistry of Materials, 2013; COD 4001812). The relaxed volume is 13.3% larger. In the measured cell, the relaxed fractional coordinates put the farthest atom 0.39 Å from its measured place. One Cs atom's nearest Cs in the measured crystal lies at 4.36 Å, and in the relaxed one those two lie 5.04 Å apart. Either the calculation or the measurement may be at fault, since published coordinates are often much less sure than the cell."], "notes_on_the_results": {"notes": ["Relaxed Cs₂ZnSn₃Se₈: space group P2_12_12_1, 56 atoms in the primitive cell, 36.76 Å³ per atom, 4.26 g/cm³", "Neighbours: Cs1 has 9 Se at 3.74 to 4.49 Å [2 more Se at 4.83 to 4.95 Å]. Cs2 has 9 Se at 3.76 to 4.41 Å. Zn has 4 Se at 2.48 to 2.52 Å [ZnSe₄ tetrahedron, angles 100 to 118°]. Sn1, Sn2 and Sn3 have 4 Se at 2.51 to 2.62 Å [SnSe₄ tetrahedron, angles 96 to 118°]. Se1 and Se7 have 2 Sn at 2.58 to 2.62 Å (83 to 97° apart) and 3 Cs at 3.84 to 4.49 Å. Se2 and Se6 have 2 Sn at 2.58 to 2.62 Å (84 to 97° apart) and 2 Cs at 3.91 to 4.30 Å. Se3 has 1 Sn at 2.51 Å, 1 Zn at 2.52 Å (Sn–Se–Zn 98°) and 3 Cs (1 at 3.76, 1 at 4.02 and 1 at 4.25 Å). Se4 has 1 Zn at 2.49 Å, 1 Sn at 2.51 Å (Zn–Se–Sn 98°) and 2 Cs at 3.78 and 4.41 Å. Se5 has 1 Zn at 2.48 Å, 1 Sn at 2.53 Å (Zn–Se–Sn 108°) and 1 Cs at 3.82 Å. Se8 has 1 Zn at 2.51 Å, 1 Sn at 2.53 Å (Zn–Se–Sn 102°) and 2 Cs at 3.74 and 3.77 Å. The shortest Sn–Sn distance is 3.48 Å and Zn–Sn 3.77 Å.", "DFT ends in this structure both from the starting structure and from a learned potential's guess.", "Formation energy: −0.687 eV per atom, from bcc Cs (space group Im-3m), hcp Zn (space group P6_3/mmc), grey Sn (space group Fd-3m) and trigonal Se (space group P3_121).", "Magnetism: no moments survive from a start with parallel spins.", "Band gap (PBE): 1.27 eV, direct, at Γ."]}, "run_times": {"this_calculation": ["The learned potential PET-MAD, first guess at the structure, which DFT may not use (56 atoms): 26 s on 4 vCPUs (AMD EPYC).", "PBE single point, 2 runs (56 atoms, 6 k-points, spin-polarised): 37 s each on 16 vCPUs (AMD EPYC).", "PBE relaxation, 5 runs (56 atoms): from 22 s (4 k-points, 2 steps) to 2.1 min (24 k-points, 6 steps) on 16 vCPUs (AMD EPYC), summing to 5.5 min.", "PBE single point with band energies, 2 runs (56 atoms, 6 k-points): 49 s (bands at 6 k-points) and 94 s (bands at 30 k-points) on 16 vCPUs.", "Together these used 2.4 vCPU-hours."]}}